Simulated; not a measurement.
{"fragment": "cyclo[C(CH2CH3)CH2CH2CH2CH2CH2]", "formula": "C8H15", "face": "Ru(10-15)", "about": "Part of a network of reactions for the thermal atomic layer deposition of Ru on itself. The slab was cut from the crystal at rev-vdW-DF2's lattice (a = 2.711, c = 4.276 Å), and is 7.2 Å thick, with its lowest 50% of atoms held. It has narrow (0001) terraces, between steps of both close-packed sorts. In rev-vdW-DF2's tests of this slab with Cl, CO and an adatom, a finer k-mesh than the energies' moved an energy of adsorption by up to 0.01 eV (0.6%), a wider cell (where the site was the same) by 0.01 eV (0.6%), and more held layers by 0.13 eV (7.0%), where the percentages are of those energies' mean size.", "method": "Plane-wave PAW DFT. rev-vdW-DF2 made the structures and vibrations, from starts that learned potentials proposed, and r²SCAN+rVV10, optB88-vdW and RPBE are single points on those structures. optB88-vdW is close kin to rev-vdW-DF2, so their agreement shows little, and RPBE has no dispersion, so it binds large fragments too weakly. A star marks what is adsorbed. Each fragment is alone in its cell on a clean face, where a film that grows is crowded and rough. Energies are electronic, with no zero-point energy unless they say so. The slab is Ru80, with its lowest 40 atoms held, in a cell of 1.35 nm² by 25 Å, with a dipole correction. Its k-mesh is 2×2 shifted for structures and 3×3 for energies, which are extrapolated from a Gaussian smearing of 0.2 eV. Each energy had a search for lower electronic states. rev-vdW-DF2's also tested for a magnet, and the other methods have spin only where it found one. Free molecules and solids were relaxed in rev-vdW-DF2 too, in cells and meshes of their own, and each method has one cutoff for them and the slab. Atoms count as bonded within 1.22 times the sum of their covalent radii plus 0.1 Å, and hollows of different stacking aren't told apart. Wavenumbers are with the slab held still, so by the reduced mass the stretch of a bond to one of its atoms is too low, by up to about half where that atom is much the lighter.", "search": "The learned potential PET-MAD relaxed 112 starts, which were made by docking it at random sites. It then tried 96 changes to the lowest. Another learned potential relaxed 144 more starts. DFT relaxed 5 of the proposed structures.", "known_errors": ["Against 9 binding energies of H, O and small molecules on Ru, Rh and Ir, derived from measurements, the mean absolute error was 0.33 eV (29% of the mean size) in rev-vdW-DF2, 0.49 (43%) in r²SCAN+rVV10, 0.33 (29%) in optB88-vdW and 0.29 (25%) in RPBE. In rev-vdW-DF2, all of them were too strong. RPBE's error is mostly that of NH₃ and two alkanes, which it binds too weakly or not at all. In rev-vdW-DF2, 7 differences between them of over 0.2 eV (0.61 on average) were 25% off, and 100% had the right sign. So rev-vdW-DF2 missed our pass mark (0.2 eV and 25%, with differences under 50% off and 85% right in sign). Trends between faces are barely tested. No measured case had a halogen, a precursor or a large ligand, or was on Mo or a compound.", "A random 75 early fragments were searched again, about three times as hard and from another seed. In rev-vdW-DF2 that found a state over 0.1 eV lower (3% of a mean formation energy) in 6 of them, by at most 0.8 eV. The larger ones among them had had about 50 to 65 starts on PET-MAD, where later ones have 112."], "first_starts_that_became_something_else_on_PET-MAD": {"cyclo[C(CH2CH3)CH2CH2CH2CH2CH]* + H*": 2}, "formation_energy_eV": {"reaction": "8 CH4(g) → cyclo[C(CH2CH3)CH2CH2CH2CH2CH2]* + 8.5 H2(g)", "rev-vdW-DF2": 4.26, "r²SCAN+rVV10": 4.72, "optB88-vdW": 4.26, "RPBE": 7.33, "range": "3.07 eV, 60% of their mean size (0.46 eV without RPBE)", "signs": "agree"}, "in_rev-vdW-DF2": {"bonded": "C to 1 Ru (×2); H to 1 Ru", "bonds_to_the_slab_Å": {"C5–Ru(s)": [2.39], "H7–Ru(s)": [1.88], "C8–Ru(s)": [2.13]}, "own_bonds_Å": {"C1–C5": 1.53, "C5–H7": 1.19, "C5–C8": 1.51, "C8–C9": 1.53, "C9–C12": 1.52, "C12–C15": 1.52, "C15–C18": 1.52, "C8–C21": 1.52, "C18–C21": 1.52}, "bader_charge_e": -0.1, "bader_charges_e": {"C1": 0.03, "C5": -0.03, "C8": -0.12, "C9": 0.04, "C12": 0.04, "C15": 0.05, "C18": 0.04, "C21": 0.04}, "work_function_eV": {"clean": 4.87, "with_it": 4.08}, "d_band_centre_of_the_bonded_atoms_when_clean_eV": -1.36, "largest_move_of_a_slab_atom_Å": 0.07, "wavenumbers_cm-1": "50 60 65 113 137 158 204 210 239 288 301 346 371 430 444 468 553 679 728 733 807 836 863 898 915 970 1018 1021 1026 1046 1052 1073 1097 1117 1161 1185 1208 1218 1226 1263 1284 1294 1302 1323 1326 1357 1363 1368 1381 1391 1420 1424 1434 1544 2060 2610 2631 2714 2754 2842 2848 2903 2915 2937 2937 2966 2967 2981 3011", "poses_and_their_eV_above_it_on_the_structures_mesh": [["C to 1 Ru (×2); H to 1 Ru", 0.0], ["C to 1 Ru (×3); H to 1 Ru", 0.12], ["H to 1 Ru (×2); C to 1 Ru", 0.19]], "structure_Å": "C1 0.00 0.00 2.83; H2 0.13 0.95 2.28; H3 0.26 0.17 3.89; H4 -1.07 -0.26 2.77; C5 0.86 -1.11 2.24; H6 0.63 -2.09 2.70; H7 0.36 -1.31 1.17; C8 2.35 -0.92 2.13; C9 3.18 -2.09 2.67; H10 2.79 -3.05 2.27; H11 3.03 -2.15 3.77; C12 4.66 -1.96 2.39; H13 4.84 -2.05 1.28; H14 5.22 -2.81 2.82; C15 5.23 -0.62 2.85; H16 5.24 -0.59 3.96; H17 6.28 -0.52 2.52; C18 4.41 0.55 2.32; H19 4.79 1.51 2.70; H20 4.59 0.61 1.21; C21 2.92 0.41 2.60; H22 2.75 0.52 3.70; H23 2.38 1.27 2.14; Ru(s) 1.85 -1.05 0.06"}, "run_times": ["a search for a fragment's poses with the learned potential PET-MAD (103 atoms): 688 s on 16 vCPUs (AMD EPYC).", "relaxations with a learned potential, and not DFT (103 atoms): 25 s on one shared H100.", "rev-vdW-DF2 relaxation of a slab, 6 runs (80 to 103 atoms): 45 to 707 s each on 16 vCPUs (AMD EPYC, Intel Xeon).", "rev-vdW-DF2 single point on a slab, with a search for lower electronic states, 3 runs (80 to 103 atoms): 31 to 1,367 s each on 16 vCPUs (AMD EPYC, Intel Xeon).", "r²SCAN+rVV10 single point on a slab, with a search for lower electronic states, 2 runs (80 to 103 atoms): 170 to 480 s each on 16 vCPUs (AMD EPYC, Intel Xeon).", "optB88-vdW single point on a slab, with a search for lower electronic states, 2 runs (80 to 103 atoms): 45 to 92 s each on 16 vCPUs (AMD EPYC).", "RPBE single point on a slab, with a search for lower electronic states, 2 runs (80 to 103 atoms): 39 to 59 s each on 16 vCPUs (AMD EPYC).", "rev-vdW-DF2 force constants of an adsorbate by finite differences in the DFT code, 4 runs (103 atoms): 811 to 1,350 s each on 16 vCPUs (AMD EPYC, Intel Xeon)."]}